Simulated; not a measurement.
{"formula": "Zn3BeS4", "space_group": "I-42m", "property": "surface energy and band edges", "of": {"face": "(1 0 2)", "termination": "S, with Zn3BeS2 at 0.12 Å beneath it as cut"}, "method": {"name": "r²SCAN on a slab, with HSE06 for the band edges that are marked so", "program": "dft", "known_error": "In our tests on ten faces, ionisation energies were on average 0.4 eV off in HSE06 and 0.8 in r²SCAN, and up to 1.1 and 1.7 too low (MgO), and seven faces' affinities 0.3 and 0.4 eV off on average, and up to 0.9 and 1.2; the surface energy is untested."}, "notes": ["The cut breaks 7.7 Zn–S (2.32 to 2.34 Å) and 2.6 Be–S (2.13 Å) bonds per nm², for the two new faces together.", "The slab is bare and stoichiometric. A learned potential (PET-OMat) chose its cut and starting positions, from which r²SCAN relaxed it, with its middle held. A reconstruction may have been missed.", "The remaining notes are on the crystal's structure and ground state.", "The gap in r²SCAN is typically 20 to 30% too narrow, by our tests."], "values": {"surface_energy_J_per_m2": 0.57, "ionisation_energy_eV": 6.41, "electron_affinity_eV": 3.04, "ionisation_energy_hse06_eV": 6.84, "electron_affinity_hse06_eV": 2.83, "gap_at_face_eV": 3.37, "tensile_surface_stress_averaged_over_directions_N_per_m": 0.2, "outer_atoms_move_out_from_slab_middle_A": {"S": 0.1}}, "structure": {"cell": {"a": 5.262, "c": 10.485}, "sites": [["Zn", "2a", 0, 0, 0], ["Zn", "4d", 0, 0.5, 0.25], ["Be", "2b", 0, 0, 0.5], ["S", "8i", 0.2329, 0.2329, 0.382]], "relaxed_in": "r²SCAN", "starting_structure": "a calculated one from the Alexandria database", "slab": {"atoms": 72, "thickness_A": 16.7, "surface_cell": {"a": 5.26, "b": 14.86, "gamma": 90.0}}}, "ground_state": {"method": "r²SCAN", "program": "dft", "energy_above_hull_meV_per_atom": 12, "magnetic_order": "none"}, "run_times": {"this_property": ["The learned potential PET-OMat, first guess at the structure, which DFT may not use (8 atoms): 7 s on 4 vCPUs (AMD EPYC).", "The learned potential PET-OMat, screening and relaxations of candidate slabs, 3 runs (at most 128 atoms): from 34 s (1 face) to 4.8 min (13 faces) on 16 vCPUs, summing to 6.2 min.", "r²SCAN relaxation in a fixed cell, 6 runs (cell with vacuum): from 11 s (24 atoms, 16 k-points, 3 steps) to 58 s (72 atoms, 8 k-points, 5 steps) on 16 vCPUs (AMD EPYC), summing to 2.5 min.", "r²SCAN single point, 4 runs (cell with vacuum): from 18 s (40 atoms, 16 k-points) to 1.7 min (72 atoms, 8 k-points) on 16 vCPUs (AMD EPYC), summing to 2.8 min.", "r²SCAN single point, 9 runs: from 9 s (8 atoms, 80 k-points) to 46 s (32 atoms, 16 k-points, cell with vacuum) on 4 vCPUs (AMD EPYC), summing to 3.3 min.", "r²SCAN single point with band energies, 3 runs (cell with vacuum): from 34 s (32 atoms, 16 k-points, bands at 28 k-points) to 1.8 min (72 atoms, 8 k-points, bands at 18 k-points) on 16 vCPUs (AMD EPYC), summing to 3.2 min.", "r²SCAN single point with band energies, 2 runs (8 atoms, bands at 1 k-point): 6 s (32 k-points) and 6 s (75 k-points) on 4 vCPUs (AMD EPYC).", "HSE06 single point with band energies (8 atoms, 32 k-points, bands at 1 k-point): 9 s on 16 vCPUs (AMD EPYC).", "HSE06 single point, 3 runs (cell with vacuum): from 61 s (24 atoms, 4 k-points) to 8.1 min (48 atoms, 3 k-points) on 16 vCPUs (AMD EPYC), summing to 12 min.", "Together these used 7.3 vCPU-hours.", "These runs were for 3 cuts of its faces together."]}}